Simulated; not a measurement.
{"formula": "HfTiFe2Rh2Al2", "space_group": "P-4m2", "property": "electric field gradients and quadrupole couplings", "method": {"name": "r²SCAN", "program": "dft", "known_error": "In our tests on 74 crystals, 83 quadrupole couplings of various elements lay typically 10% from the measured ones, and within 25% four times in five, though small ones can be far off."}, "notes": ["The gradients are for atoms at rest. Vzz is the tensor's principal value of largest size. A coupling is the size of eQVzz/h, for the isotope's tabulated quadrupole moment Q (Stone, IAEA, INDC(NDS)-0833, 2021). A site's number counts its element's sites in the structure's order.", "Spin–orbit coupling is left out, which can move the gradients at and beside Hf. In our tests it moved some heavy elements' by next to nothing, and Bi's in Bi₂Se₃ by over half.", "The remaining notes are on the crystal's structure and ground state.", "r²SCAN puts the magnetic metals Cr, Fe and Co too low in energy beside many of their compounds, so one that has been made can seem unstable, most of all where that element is among its competing phases.", "In an intermetallic compound, boride, carbide or silicide of a transition metal, the gap in r²SCAN can be too wide as well as too narrow."], "structure": {"cell": {"a": 4.258, "c": 6.036}, "sites": [["Hf", "1a", 0, 0, 0], ["Ti", "1c", 0.5, 0.5, 0.5], ["Fe", "2g", 0, 0.5, 0.2594], ["Rh", "2g", 0, 0.5, 0.7417], ["Al", "1b", 0.5, 0.5, 0], ["Al", "1d", 0, 0, 0.5]], "relaxed_in": "r²SCAN", "starting_structure": "a calculated one from the Open Quantum Materials Database"}, "values": {"sites": {"Hf": {"Vzz_1e21_V_per_m2": 0.141, "asymmetry": 0.0, "isotope": "177Hf", "quadrupole_coupling_size_MHz": 11.5, "highest_NQR_line_MHz": 2.46}, "Ti": {"Vzz_1e21_V_per_m2": 0.007, "asymmetry": 0.0, "isotope": "49Ti", "quadrupole_coupling_size_MHz": 0.044, "highest_NQR_line_MHz": 0.009}, "Fe": {"Vzz_1e21_V_per_m2": -0.29, "asymmetry": 0.77}, "Rh": {"Vzz_1e21_V_per_m2": -0.35, "asymmetry": 0.59}, "Al1": {"Vzz_1e21_V_per_m2": 0.26, "asymmetry": 0.0, "Vzz_axis": "along c", "isotope": "27Al", "quadrupole_coupling_size_MHz": 0.935, "highest_NQR_line_MHz": 0.281}, "Al2": {"Vzz_1e21_V_per_m2": -0.24, "asymmetry": 0.0, "Vzz_axis": "along c", "isotope": "27Al", "quadrupole_coupling_size_MHz": 0.857, "highest_NQR_line_MHz": 0.257}}}, "ground_state": {"method": "r²SCAN", "program": "dft", "energy_above_hull_meV_per_atom": 38, "magnetic_order": "none"}, "notes_on_the_results": {"notes": ["By Löwdin's projections, Al1's p orbital along the axis of Vzz holds 0.85 electrons, and the two across it 0.85 each on average; Al2's p orbital along the axis of Vzz holds 0.85 electrons, and the two across it 0.85 each on average. These counts move charge from anions to cations, so they compare only between sites with like neighbours, and to about 0.03 electron. In our tests an imbalance of under 0.2 electron followed the gradient poorly."]}, "run_times": {"this_property": ["r²SCAN single point with electric field gradients (8 atoms, 360 k-points): 16 s on 4 vCPUs (AMD EPYC).", "r²SCAN single point (8 atoms, 360 k-points): 17 s on 4 vCPUs (AMD EPYC).", "Together these used 2.2 vCPU-minutes."]}}